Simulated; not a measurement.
{"series": "Pt(Cp)* + H* → Pt* + CpH* (CpH is cyclopentadiene, C5H6) (Cp is cyclopentadienyl, C5H5), on the clean faces of conductors", "what_changes": "the face", "about": "These values are gathered from the members' own records, and the series may have further members that aren't given here. A pair of members is compared in the methods that have both. The methods disagree on it if two put it in opposite orders, each by more than any stated margin, and it's otherwise too close to tell if one is within that margin. Signs are counted likewise. A percentage is null where the mean size is within the margin. Agreement between methods doesn't show that they're right.", "quantities": [{"quantity": "the reaction's energy, in eV", "methods_and_checks": ["Plane-wave PAW DFT. rev-vdW-DF2 made the structures and vibrations, from starts that learned potentials proposed, and r²SCAN+rVV10, optB88-vdW and RPBE are single points on those structures. optB88-vdW is close kin to rev-vdW-DF2, so their agreement shows little, and RPBE has no dispersion, so it binds large fragments too weakly. A star marks what is adsorbed. Each fragment is alone in its cell on a clean face, where a film that grows is crowded and rough. Energies are electronic, with no zero-point energy unless they say so. Against 9 binding energies of H, O and small molecules on Ru, Rh and Ir, derived from measurements, the mean absolute error was 0.33 eV (29% of the mean size) in rev-vdW-DF2, 0.49 (43%) in r²SCAN+rVV10, 0.33 (29%) in optB88-vdW and 0.29 (25%) in RPBE. In rev-vdW-DF2, all of them were too strong. RPBE's error is mostly that of NH₃ and two alkanes, which it binds too weakly or not at all. In rev-vdW-DF2, 7 differences between them of over 0.2 eV (0.61 on average) were 25% off, and 100% had the right sign. So rev-vdW-DF2 missed our pass mark (0.2 eV and 25%, with differences under 50% off and 85% right in sign). Trends between faces are barely tested. No measured case had a halogen, a precursor or a large ligand, or was on Mo or a compound. In all 26 whole reactions that were checked against tabulated enthalpies (of metal halides, carbonyls and RuO₄), all four methods put the way from the gaseous precursor to the film too far uphill, by a mean 1.6 to 1.9 eV a molecule (47% to 57% of the mean size). Their spread doesn't show this error, and how it's shared among the steps is unknown."], "members": [{"member": "Pt(111)", "rev-vdW-DF2": 0.21, "r²SCAN+rVV10": 0.11, "optB88-vdW": 0.18, "RPBE": 0.81}, {"member": "PtSi(011)", "rev-vdW-DF2": 0.1, "r²SCAN+rVV10": 0.18, "optB88-vdW": 0.02, "RPBE": 0.09}], "agreement": {"margin": 0.05, "all methods but RPBE": {"on_each_member's_sign": {"agree": 1, "disagree": 0, "too_close_to_tell": 1}, "on_each_pair's_order": {"agree": 0, "disagree": 1}}, "all methods": {"on_each_member's_sign": {"agree": 1, "disagree": 0, "too_close_to_tell": 1}, "on_each_pair's_order": {"agree": 0, "disagree": 1}}, "r²SCAN+rVV10 against rev-vdW-DF2": {"on_each_member's_sign": {"agree": 2, "disagree": 0}, "on_each_pair's_order": {"agree": 0, "disagree": 1}, "mean_difference": -0.01, "mean_absolute_difference_as_percent_of_the_mean_size": 58.1, "mean_absolute_difference_in_changes_between_members_as_percent_of_their_mean_size": 163.6}, "optB88-vdW against rev-vdW-DF2": {"on_each_member's_sign": {"agree": 1, "disagree": 0, "too_close_to_tell": 1}, "on_each_pair's_order": {"agree": 1, "disagree": 0}, "mean_difference": -0.055, "mean_absolute_difference_as_percent_of_the_mean_size": 35.5, "mean_absolute_difference_in_changes_between_members_as_percent_of_their_mean_size": 45.5}, "RPBE against rev-vdW-DF2": {"on_each_member's_sign": {"agree": 2, "disagree": 0}, "on_each_pair's_order": {"agree": 1, "disagree": 0}, "mean_difference": 0.295, "mean_absolute_difference_as_percent_of_the_mean_size": 196.8, "mean_absolute_difference_in_changes_between_members_as_percent_of_their_mean_size": 554.5}}}, {"quantity": "the barrier, as the rise from the reactants to the highest of them, the top and the products, in eV", "methods_and_checks": ["Plane-wave PAW DFT. rev-vdW-DF2 made the structures and vibrations, from starts that learned potentials proposed, and r²SCAN+rVV10, optB88-vdW and RPBE are single points on those structures. optB88-vdW is close kin to rev-vdW-DF2, so their agreement shows little, and RPBE has no dispersion, so it binds large fragments too weakly. A star marks what is adsorbed. Each fragment is alone in its cell on a clean face, where a film that grows is crowded and rough. Energies are electronic, with no zero-point energy unless they say so. Against 15 barriers of small molecules on Ru, Rh, Ir and NiAl, derived from measurements (three are those of functionals that match molecular beams, one of them RPBE), the mean absolute error was 0.41 eV (46% of the mean size) in rev-vdW-DF2, 0.50 (55%) in r²SCAN+rVV10, 0.35 (39%) in optB88-vdW and 0.16 (18%) in RPBE. On average rev-vdW-DF2 put the 7 from the gas 0.56 eV (77%) too low, the 5 splittings on the surface 0.29 eV (31%) too low and the 3 recombinations 0.28 eV (22%) too high. In rev-vdW-DF2, 29 differences between them of over 0.2 eV (0.87 on average) were 58% off, and 86% had the right sign. So rev-vdW-DF2 missed our pass mark (0.2 eV and 25%, with differences under 50% off and 85% right in sign). RPBE met it. Trends between faces are barely tested. No measured case had a halogen, a precursor or a large ligand, or was on Mo or a silicide. In all 26 whole reactions that were checked against tabulated enthalpies (of metal halides, carbonyls and RuO₄), all four methods put the way from the gaseous precursor to the film too far uphill, by a mean 1.6 to 1.9 eV a molecule (47% to 57% of the mean size). Their spread doesn't show this error, and how it's shared among the steps is unknown."], "members": [{"member": "Pt(111)", "rev-vdW-DF2": 1.15, "r²SCAN+rVV10": 1.3, "optB88-vdW": 1.01, "RPBE": 1.2}, {"member": "PtSi(011)", "note": "On the lowest proposed path DFT couldn't converge this step's saddle, so the barrier is only an estimate, which may be too high or too low.", "r²SCAN+rVV10": 1.81, "optB88-vdW": 1.47, "RPBE": 1.4}]}]}